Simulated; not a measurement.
{"formula": "MgSe", "space_group": "R3m", "property": "orbital make-up of the electronic states", "method": {"name": "r²SCAN+rVV10, with Löwdin's projections of the states", "program": "our DFT code", "known_error": "In our tests on 61 crystals, our DFT code and VASP agreed within 0.05 eV on a centre and 1 point on a share nine times in ten, but another choice of orbitals often changes a share by 10 to 60% of itself, and typically moves a centre by 0.1 eV, or by 0.3 for an early metal's d and 0.7 for a metal's p."}, "notes": ["Our DFT code projects the states on free atoms' orbitals, made orthogonal by Löwdin's method, and our own script averages over energy, so counts and shares are approximate.", "A shell's centre is the mean energy of the middle 80% of its filled states, over all its element's atoms, and its marks are the means around their 10% and 90% points. Its count includes its share of the bonds, so a formally empty shell has one too.", "Energies are from the valence-band top, and states are counted down to −17 eV. A shell may have gaps between its marks, so its centre is a mean and needn't be a level. Weight in a distant band can pull a mark far out, and the centre too.", "The shares of the highest filled and the lowest empty state are means over any states that are degenerate with them. Those within 0.3 eV can differ, since a flatter band nearby can outweigh that state.", "These states are calculated without spin–orbit coupling, which would split Se 4p.", "The remaining notes are on the crystal's structure and ground state.", "The gap in r²SCAN+rVV10 is typically 20 to 30% too narrow, by our tests."], "caution": "Some of these results are doubtful; see the notes after them.", "structure": {"cell": {"a": 4.202, "c": 30.66}, "sites": [["Mg", "3a", 0, 0, 0], ["Mg", "3a", 0, 0, 0.2218], ["Mg", "3a", 0, 0, 0.4443], ["Se", "3a", 0, 0, 0.0838], ["Se", "3a", 0, 0, 0.3058], ["Se", "3a", 0, 0, 0.5281]], "relaxed_in": "r²SCAN+rVV10", "starting_structure": "a calculated one from the Alexandria database"}, "values": {"filled_shells": {"Se 4p": {"electrons_per_atom": 5.4, "centre_eV": -1.37, "lower_mark_eV": -2.8, "upper_mark_eV": -0.4}}, "shares_within_0.3_eV_of_the_valence_band_top_percent": {"Se 4p": 98, "the rest": 2}, "shares_within_0.3_eV_of_the_conduction_band_bottom_percent": {"Se 4p": 4, "the rest": 96}, "shares_of_the_highest_filled_state_percent": {"Se 4p": 98, "the rest": 2}, "shares_of_the_lowest_empty_state_percent": {"the rest": 100}}, "ground_state": {"method": "r²SCAN+rVV10", "program": "our DFT code", "energy_above_hull_meV_per_atom": 20, "magnetic_order": "none"}, "notes_on_the_results": {"notes": ["The rest of the states lies in shells that aren't named, such as most elements' outer s, or in no orbital, as between the atoms. At the conduction-band bottom it is so large that the named shells are a poor description. Most metals' empty p shells aren't projected on, so their neighbours' counts and shares take in part of that weight.", "The remaining notes are on the crystal's structure and ground state.", "The crystal lies 20 meV per atom above another structure of this formula, a measured one (COD 9008673) in space group Fm-3m."]}, "run_times": {"this_property": ["Our DFT code, r²SCAN+rVV10 single point with density of states (6 atoms, 7×7×7 k-mesh, 15×15×15 k-mesh for the density of states): 20 s on 16 vCPUs (AMD EPYC)."]}}